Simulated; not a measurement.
{"formula": "C8H10N2OS", "space_group": "P-1", "property": "orbital make-up of the electronic states", "method": {"name": "r²SCAN+rVV10, with Löwdin's projections of the states", "program": "our DFT code", "known_error": "In our tests on 61 crystals, our DFT code and VASP agreed within 0.05 eV on a centre and 1 point on a share nine times in ten, but another choice of orbitals often changes a share by 10 to 60% of itself, and typically moves a centre by 0.1 eV, or by 0.3 for an early metal's d and 0.7 for a metal's p."}, "notes": ["Our DFT code projects the states on free atoms' orbitals, made orthogonal by Löwdin's method, and our own script averages over energy, so counts and shares are approximate.", "A shell's centre is the mean energy of the middle 80% of its filled states, over all its element's atoms, and its marks are the means around their 10% and 90% points. Its count includes its share of the bonds, so a formally empty shell has one too.", "Energies are from the valence-band top, and states are counted down to −12 eV. A shell may have gaps between its marks, so its centre is a mean and needn't be a level. Weight in a distant band can pull a mark far out, and the centre too.", "The shares of the highest filled and the lowest empty state are means over any states that are degenerate with them. Those within 0.3 eV can differ, since a flatter band nearby can outweigh that state.", "The rest of the states lies in shells that aren't named, such as most elements' outer s, or in no orbital, as between the atoms.", "The remaining notes are on the crystal's structure and ground state.", "In a crystal of molecules, the gap in r²SCAN+rVV10 was typically 35 to 45% narrower than by G₀W₀ in our tests."], "caution": "Some of these results are doubtful; see the notes after them.", "structure": {"cell": {"a": 6.675, "b": 8.339, "c": 8.817, "alpha": 65.04, "beta": 70.55, "gamma": 82.09}, "sites": [["C", "2i", 0.0045, 0.0049, 0.2827], ["C", "2i", 0.0065, 0.7643, 0.9876], ["C", "2i", 0.0259, 0.5141, 0.2513], ["C", "2i", 0.082, 0.3908, 0.869], ["C", "2i", 0.2033, 0.824, 0.9661], ["C", "2i", 0.2253, 0.5713, 0.2283], ["C", "2i", 0.3121, 0.7266, 0.0862], ["C", "2i", 0.3928, 0.3086, 0.4037], ["H", "2i", 0.0335, 0.1001, 0.7466], ["H", "2i", 0.0466, 0.6042, 0.6361], ["H", "2i", 0.1151, 0.9546, 0.3591], ["H", "2i", 0.1406, 0.949, 0.6441], ["H", "2i", 0.2355, 0.4359, 0.8529], ["H", "2i", 0.2734, 0.9451, 0.8574], ["H", "2i", 0.274, 0.2598, 0.2398], ["H", "2i", 0.3937, 0.5539, 0.3965], ["H", "2i", 0.3961, 0.0822, 0.3714], ["H", "2i", 0.4656, 0.7726, 0.0695], ["O", "2i", 0.109, 0.1501, 0.1253], ["N", "2i", 0.3372, 0.4794, 0.3517], ["N", "2i", 0.3417, 0.2088, 0.3375], ["S", "2i", 0.472, 0.779, 0.4452]], "relaxed_in": "r²SCAN+rVV10", "starting_structure": "a measured one from the Crystallography Open Database"}, "values": {"filled_shells": {"C 2p": {"electrons_per_atom": 2.7, "centre_eV": -5.31, "lower_mark_eV": -9.7, "upper_mark_eV": -1.3}, "H 1s": {"electrons_per_atom": 0.6, "centre_eV": -6.43, "lower_mark_eV": -10.2, "upper_mark_eV": -3.3}, "O 2p": {"electrons_per_atom": 4.2, "centre_eV": -4.89, "lower_mark_eV": -8.3, "upper_mark_eV": -1.3}, "N 2p": {"electrons_per_atom": 3.9, "centre_eV": -6.15, "lower_mark_eV": -10.5, "upper_mark_eV": -1.2}, "S 3p": {"electrons_per_atom": 4.5, "centre_eV": -1.46, "lower_mark_eV": -5.0, "upper_mark_eV": -0.4}}, "shares_within_0.3_eV_of_the_valence_band_top_percent": {"C 2p": 46, "S 3p": 24, "O 2p": 14, "N 2p": 13, "H 1s": 2, "the rest": 2}, "shares_within_0.3_eV_of_the_conduction_band_bottom_percent": {"C 2p": 76, "N 2p": 8, "S 3p": 4, "H 1s": 2, "O 2p": 1, "the rest": 9}, "shares_of_the_highest_filled_state_percent": {"C 2p": 41, "S 3p": 30, "N 2p": 13, "O 2p": 13, "H 1s": 2, "the rest": 1}, "shares_of_the_lowest_empty_state_percent": {"C 2p": 71, "N 2p": 10, "S 3p": 5, "H 1s": 3, "O 2p": 1, "the rest": 10}}, "ground_state": {"method": "r²SCAN+rVV10", "program": "our DFT code", "energy_above_hull_meV_per_atom": 181, "magnetic_order": "none"}, "notes_on_the_results": {"notes": ["What a shell has below the lowest energy that is counted, as in the 2s bands of N, O and F, is left out, so its count can be short. That limit may run through a band here, so the marks and centres of H 1s and N 2p may depend on it."]}, "run_times": {"this_property": ["Our DFT code, r²SCAN+rVV10 single point with density of states (44 atoms, 4×4×4 k-mesh, 576-point k-mesh for the density of states): 98 s on 16 vCPUs (AMD EPYC)."]}}